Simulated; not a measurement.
{"formula": "CrRe2O8", "space_group": "C2/m", "property": "magnetocrystalline anisotropy and orbital moments", "method": {"name": "r²SCAN with spin–orbit coupling, in the projected form, by second variation", "program": "dft", "known_error": "On insulators with first-row d³ or high-spin d⁵ ions in our tests, it missed the measured anisotropy by up to 0.35 meV per magnetic atom. On eight of those in the DFT code, second variation missed by up to 0.13 meV, which was half of that crystal's measured value, and gave the wrong sign for one with a tiny anisotropy. r²SCAN has no unique form for spins that can tilt. On 60 random magnets with small cells, in the DFT code but with older PAW data and coarser k-meshes, the spin–orbit part in its multicollinear form, which we trust less, differed from the projected form's by a median of 21%, and had the other sign for 6. In the projected form, second variation came within 10% of self-consistent runs for 56 of the 58 of those that had both."}, "notes": ["These values belong to the calculated collinear order, which may well not be the real one, and another order would have others.", "With so heavy an element, second variation can be a third off a self-consistent result.", "None of the insulators with first-row d³ or high-spin d⁵ ions that we set against measurement had a measured anisotropy over 0.3 meV per magnetic atom. Where the calculated one was larger, PBE and r²SCAN have differed by as much as a factor of two or three.", "An element's sites are numbered as they come in the structure.", "The remaining notes are on the crystal's structure and ground state.", "In our tests on oxides, the gap in r²SCAN with a U missed measured ones by 0.5 eV on average, and was about as often too wide as too narrow.", "r²SCAN+U+rVV10 can choose the wrong magnetic order, or give one to a crystal that really has none.", "With a U, an order of the d orbitals can distort a crystal far more than it really does."], "caution": "Some of these results are doubtful; see the notes after them.", "structure": {"cell": {"a": 9.564, "b": 5.822, "c": 5.292, "beta": 92.17}, "sites": [["Cr", "2a", 0, 0, 0], ["Re", "4i", 0.3411, 0, 0.3117], ["O", "4i", 0.1598, 0, 0.2956], ["O", "4i", 0.3842, 0, 0.6313], ["O", "8j", 0.1091, 0.2435, 0.8316]], "relaxed_in": "r²SCAN+U+rVV10 (U = 1 eV on Cr)", "starting_structure": "a calculated one, made by putting other elements into a structure from the Materials Project or the Crystallography Open Database and relaxing it with the learned potential PET-OMat"}, "values": {"anisotropy_constant_MJ_per_m3": 2.33, "anisotropy_energy_meV_per_magnetic_atom": 2.1, "easy_axis": "[1 0 0.46]", "hard_axis": "b", "direction_is_clear_of_the_known_error": true, "orbital_moments_μB": {"spins along [1 0 0.46]": {"Cr": -0.059, "Re": -0.015, "O3": 0.002, "O1": -0.001}, "spins along [−0.12 0 1]": {"Cr": -0.026, "Re": -0.005, "O3": 0.001, "O1": 0.005}}}, "ground_state": {"method": "r²SCAN+U+rVV10", "program": "dft", "energy_above_hull_meV_per_atom": 70, "magnetic_order": "antiferromagnetic"}, "notes_on_the_results": {"notes": ["In the calculated order, spins are opposed in all of the Cr–Cr pairs at 5.29 Å and in all at 5.60 Å. The real crystal's pattern can be another.", "Spin–orbit coupling is added to the collinear state by second variation. In r²SCAN the spin moments within atomic spheres are Cr ±2.77, Re ±0.04, O1 ±0.04 μB. This calculation leaves out the U, so its moments and gap differ from the ground state's. Without spin–orbit coupling, and on a rough k-mesh, the gap is about 0.4 eV.", "The easiest direction is [1 0 0.46]. Spins along [−0.12 0 1] cost 2.14 meV per magnetic atom more, and along b, the hardest, 3.10. The barrier between the first two is K = 2.33 MJ/m³, to within about 0.01 from the k-points and their smearing.", "In meV per magnetic atom, the energy along [−0.12 0 1] less that along [1 0 0.46] is made of +2.14 from spin–orbit coupling in second variation and +0.00 from the dipolar fields between the atoms (without a sample's shape). Half the change in each element's spin–orbit energy is Cr +0.74, Re +1.37, O −0.02. That splits what two elements cause together equally between them, and would add up to the first part if second order were exact.", "Orbital moments are means over a site's atoms, projected on orthogonalised (Löwdin) atomic orbitals, in second variation, and positive where parallel to the atom's spin.", "The dipolar part is summed over the spin density of the run without spin–orbit coupling. It leaves out each atom's field on itself, taking an atom to be all the points that lie nearest to it.", "In its projected form, r²SCAN sees the spin density only along the direction that is being tested, so a tilt of the spins away from that direction has no exchange field.", "The finest k-mesh has 480 points, with a smearing of 0.05 eV. The directions are compared by their free energies at that smearing. The PAW data and the cutoff, of 594 eV, are the defaults of the DFT code.", "The anisotropy is for 0 K, and includes the dipolar energy. We haven't tested the orbital moments against measurements. The anisotropy belongs to the distorted crystal, and can be quite different in space group P-3m1, with which the relaxation began.", "The remaining notes are on the crystal's structure and ground state.", "The crystal's relaxation began in space group P-3m1 with 11 atoms in the primitive cell, and didn't keep that symmetry."]}, "run_times": {"this_property": ["r²SCAN single point (22 atoms, 60 k-points, spin-polarised): 30 s on 4 vCPUs (Intel Xeon).", "NumPy and SciPy, dipolar sum over the spin density: 16 s on 4 vCPUs (Intel Xeon).", "r²SCAN single point with force-theorem magnetic anisotropy, continued from the converged state (22 atoms, 60 k-points, 480-point k-mesh for the non-self-consistent bands, spin-polarised): 7.1 min on 4 vCPUs (Intel Xeon).", "Together these used 32 vCPU-minutes."]}}